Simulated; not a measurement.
{"formula": "CdSnAs2", "space_group": "I-42d", "property": "dilute substitutional solute", "of": {"solute": "Nb"}, "method": {"name": "r²SCAN+rVV10 supercell, relaxed in a fixed cell and corrected for its strain", "program": "dft", "known_error": "In pure non-magnetic metals, plain r²SCAN missed 22 measured heats of solution by 0.13 eV on average and up to 0.5, 32 changes of volume by 0.6 Å³ and up to 3.8, with transition metals' the worst, and 18 bindings with a vacancy by 0.07 eV and up to 0.2, and all three heats at saturation were 0.3 to 0.7 eV too high; no compound was checked."}, "notes": ["One atom of Nb took the place of one of Sn or Cd or As in a supercell of 48 atoms that repeats every 11.4 Å, and the atoms were relaxed in the fixed cell. Each of three unlike sites was calculated.", "The values leave out spin–orbit coupling."], "caution": "Some of these results are doubtful; see the notes after them.", "values": {"heat_of_solution_from_its_element_eV": null, "heat_of_solution_at_saturation_eV": null, "change_of_volume_Å3_per_solute_atom": null}, "structure": {"cell": {"a": 6.116, "c": 11.964}, "sites": [["Cd", "4a", 0, 0, 0], ["Sn", "4b", 0, 0, 0.5], ["As", "8d", 0.2541, 0.25, 0.125]], "relaxed_in": "r²SCAN+rVV10", "starting_structure": "a calculated one from the Materials Project"}, "ground_state": {"method": "r²SCAN+rVV10", "program": "dft", "energy_above_hull_meV_per_atom": 0, "magnetic_order": "none"}, "notes_on_the_results": {"notes": ["With the Nb on Cd, a check fails. It seems to shift the Fermi level of so small a supercell, which can make its energy far too high. So the numbers below are only as calculated, and none counts as a value.", "Its heat of solution on Sn is 0.35 eV, counted from bcc Nb (space group Im-3m). That is for the growth of the host that favours the solute most, with a chemical potential, counted from the element at 0 K, of −0.33 eV for Sn, in equilibrium with solid CdAs₂ from the Materials Project. The heat would be 1.02 eV on Cd and 2.33 eV on As, in the growth that favours each. So those differences needn't be site preferences. The Nb prefers the site of Sn to that of Cd by 0.79 eV where the host is grown poorest in Sn, the site of Sn to that of Cd by 0.49 eV where it is poorest in Cd, and the site of Sn to that of Cd by 0.84 eV where it is poorest in As. At saturation the heat on Sn is 1.93 eV, with chemical potentials, counted from the elements at 0 K, of −1.36 eV for Nb and −0.11 eV for Sn, in equilibrium with solid Cd₃As₂ from the Materials Project, solid NbAs₂ from the Materials Project and solid NbAs from the Materials Project. The higher the heat at saturation, the less dissolves.", "With the Nb on Sn, relaxing moves the nearest atoms: 4 As by 0.11 Å inwards. The Nb stays on the site, and as nearest neighbours has 4 As at 2.50 Å. By the cell's stress and the host's bulk modulus, each atom of Nb would shrink the crystal by 5.9 Å³, or 21% of a mean atom's volume. The Nb has a moment of 0.54 μB. A real solute's may fluctuate or be screened, which this calculation can't show, and its size and heat depend on it. The cell has a net moment of 0.98 μB, along the solute's.", "On As the Nb would change the volume by −15.8 Å³, ends 2.58 Å off the site, has next to no moment, and has 3 As at 2.48 to 2.64 Å, 2 Sn at 2.83 to 2.90 Å and 1 Cd at 2.95 Å.", "No site between the atoms was calculated. Each cell was relaxed again after the Nb had been pushed 0.3 Å off its place, so that no symmetry could hold it. That gained no more than 0.02 eV. A lower form may still have been missed. Zero-point motion and the entropy of vibrations are left out.", "Only the neutral solute was calculated. The host's bands only touch or overlap slightly, so the real crystal may have a gap, and a charged solute may then cost less.", "The remaining notes are on the crystal's structure and ground state.", "The ground state's bands, in r²SCAN+rVV10, touch or overlap only slightly, and that functional can close a real gap."]}, "run_times": {"this_property": ["Choice of a supercell: 3 s on 16 vCPUs (AMD EPYC).", "r²SCAN+rVV10 single point (8 atoms, 720 k-points): 41 s on 16 vCPUs (AMD EPYC).", "r²SCAN+rVV10 single point, 8 runs: from 35 s (8 atoms, 720 k-points) to 9.6 min (48 atoms, 120 k-points, spin-polarised) on 16 vCPUs, summing to 28 min.", "r²SCAN+rVV10 relaxation in a fixed cell, 11 runs (48 atoms, 12 k-points): from 46 s (4 steps) to 5.6 min (32 steps) on 16 vCPUs (AMD EPYC), summing to 19 min.", "Together these used 13 vCPU-hours.", "Its runs, timed or not, include those on the perfect crystal, but not any shared ones behind its elements' energies and its competing phases."]}}